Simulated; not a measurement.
{"material": "amorphous Al₅₀Nb₃₅Ti₁₅ oxide", "nominal_atomic_percent": {"Al": 17.09, "Nb": 11.97, "O": 65.81, "Ti": 5.13}, "how_its_cells_were_made": "The learned potential PET-MAD-S 1.6 cooled 6 melts of about 100 atoms (starting temperature 3300 to 3900 K) at 73 to 86 K/ps, with its pressure corrected to DFT's, to 45% of their starting temperature, and then to 300 K in a few ps. VASP, in r²SCAN+rVV10 without spin, then relaxed each glass's atoms and volume at 0 K. Springs kept the hot anions from pairing. So fast a quench leaves more disorder than a real glass has, and the composition may really crystallise or unmix.", "cells": 6, "density": {"method": "The volume that VASP's r²SCAN+rVV10 gave after the learned potential's quench.", "known_error": "It was 4% from the measured density (root mean square) in 45 oxide glasses and dense films.", "g_per_cm3": 3.95}, "thermal_conductivity": {"method": "Calculated by the harmonic theory of Allen and Feldman, in r²SCAN+rVV10 without spin, by our plane-wave PAW DFT code. That relaxed each cell's atoms again at its volume, to 0.003 eV/Å, and found its force constants by perturbation theory, at 500 eV and Γ. They were interpolated to 4×4×4 wavevectors, with the long-ranged forces of the Born charges. A mode's diffusivity sums its couplings to the others by the heat flux, and we gave that sum's delta function a Gaussian's standard deviation of 1.3 meV, which is four spacings of the lower half of the modes. The modes have Bose–Einstein statistics, and the structure is frozen at every temperature. Anharmonicity, the long free paths of sound waves, any electrons' heat and a film's interfaces are left out.", "known_error": "It usually reads low, and it failed its check on films. For about 55 bulk oxide glasses at room temperature, it gave a median 0.8 of the measured value, and 0.65 to 1.1 for eight in ten. About a quarter of those were measured as diffusivities, which we multiplied by our own heat capacities. For 19 oxide and nitride films the median was 0.8 too, but that range was 0.5 to 1.6, and it predicted the changes between one laboratory's films no better than assuming none. In–Zn and In–Ga–Zn oxides read 0.45 to 0.75, and no oxide of Hf or Zr could be checked. Other temperatures are nearly unchecked, and the cold values can be much lower still, as Si₃N₄'s was at 100 K.", "numerical_tests": "In tests on three to fourteen oxide cells each, other k-points, a higher cutoff or HSE06 moved the value at 300 K by under 2%. Twice the atoms moved Al₂O₃'s by 2%, and SiO₂'s by −1 ± 8%. VASP's force constants, with our own sum, agreed within 3% in two cells.", "cautions": ["Some of these results are doubtful; see the notes after them."], "at_300_k_w_per_m_k": 1.05, "its_standard_error_over_the_cells": 0.02, "by_cell_at_300_k_w_per_m_k": {"1": 0.953, "2": 1.02, "3": 1.11, "4": 1.11, "5": 1.08, "6": 1.04}, "thermal_diffusivity_at_300_k_mm2_per_s": 0.442, "by_temperature_w_per_m_k": {"100 K": 0.466, "150 K": 0.685, "200 K": 0.847, "250 K": 0.965, "300 K": 1.05, "400 K": 1.16, "500 K": 1.23, "600 K": 1.27}, "notes_on_the_results": {"cautions": ["In cell 4, some interpolated modes away from Γ are imaginary, and are left out."]}}, "minimum_thermal_conductivity": {"method": "Cahill and Pohl's formula, for comparison, with the speeds of sound from Voigt's averages of VASP's r²SCAN+rVV10 elastic constants. For those a learned potential proposed how the ions follow a strain.", "known_error": "For about 75 oxides and nitrides, the value at 300 K was a median 1.0 times the measured one, and 0.7 to 1.6 for eight in ten. Such cells' Young's moduli average about a fifth under the measured ones, so the speeds are probably a tenth low.", "longitudinal_and_transverse_speeds_km_per_s": [6.14, 3.34], "at_300_k_w_per_m_k": 1.1, "at_high_temperature_w_per_m_k": 1.4}, "thermodynamics": {"method": "Our harmonic sums over the same r²SCAN+rVV10 modes of our DFT code, at constant volume.", "known_error": "They weren't checked against measurements. They leave out anharmonicity, expansion, the glass transition and the configurational entropy.", "heat_capacity_j_per_g_k": {"100 K": 0.209, "150 K": 0.341, "200 K": 0.45, "250 K": 0.536, "300 K": 0.602, "400 K": 0.69, "500 K": 0.744, "600 K": 0.777}, "vibrational_entropy_at_300_k_j_per_k_and_mole_of_atoms": 16.1, "zero_point_energy_mev_per_atom": 81.0}, "vibrations": {"method": "Our sums over the same harmonic r²SCAN+rVV10 modes and Allen–Feldman diffusivities of our DFT code, with the cells pooled. A participation ratio is 1 where all atoms share a mode's energy equally.", "known_error": "They weren't checked against measurements. In four cells of various glasses, VASP's wavenumbers agreed within about 5 cm⁻¹ (root mean square). So small a cell describes the lowest band poorly, and overstates a localised mode's participation ratio.", "columns": ["per cent of the modes", "their mean diffusivity in mm²/s", "per cent of the conductivity at 300 K", "their mean participation ratio at Γ", "per cent of the infrared intensity at Γ, by the Born charges of every cell"], "by_wavenumber_per_cm": {"0 to 100": [5.1, 0.831, 13.6, 0.29, 0.5], "100 to 200": [13.9, 0.546, 23.6, 0.4, 3.2], "200 to 300": [16.7, 0.483, 23.4, 0.46, 9.3], "300 to 400": [14.5, 0.413, 15.6, 0.47, 12.6], "400 to 500": [12.5, 0.328, 9.3, 0.4, 14.9], "500 to 600": [11.1, 0.292, 6.1, 0.34, 18.0], "600 to 700": [9.1, 0.262, 3.7, 0.29, 17.9], "700 to 800": [6.8, 0.287, 2.4, 0.25, 12.5], "800 to 900": [5.8, 0.286, 1.6, 0.19, 6.8], "900 to 1000": [3.7, 0.225, 0.6, 0.11, 3.5], "1000 to 1100": [0.6, 0.099, 0.0, 0.04, 0.7]}}, "dielectric_response": {"method": "Perturbation theory in r²SCAN+rVV10 by our DFT code, on a shifted 2×2×2 mesh, with the ions' part from the harmonic modes at Γ. One soft mode can dominate that part in a cell, so these are medians over every cell.", "known_error": "These weren't themselves checked against measurements. In 356 oxide cells both constants were a median 2% above those of a method in VASP, whose static constant erred by about 25% against measured oxides. That one was 1.6 to 1.8 times too high for five of nine films with much La or Zr, and only 0.4 to 0.6 of the four highest measured constants, those of Nb₂O₅, SrTa₂O₆, LaLuO₃ and a bismuth borate.", "electronic_dielectric_constant": 4.0, "static_dielectric_constant": 14.7, "mean_born_charges_e": {"Al": 3.18, "Nb": 5.6, "O": -2.2, "Ti": 4.55}}, "run_times": ["r²SCAN+rVV10 relaxation, perturbation theory with a field and Allen–Feldman sums in our DFT code, 6 runs (97 to 102 atoms): 419 to 496 s each on 16 vCPUs (AMD EPYC)."]}